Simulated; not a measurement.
{"formula": "NaCdPO4", "space_group": "Pnma", "property": "effective masses", "method": {"name": "r²SCAN without spin–orbit coupling or phonons, as the bare bands' conductivity masses, averaged over each edge's carriers at 300 K", "program": "The DFT code and BoltzTraP2 26.3.1", "known_error": "We have no test on bands as narrow as its holes', whose masses depend strongly on the functional, and whose real carriers often hop as small polarons, while in our tests the electrons' masses of 12 semiconductors were 8% off HSE06's."}, "notes": ["A carrier's mass is the harmonic mean over directions.", "The distance to the next band is the least at one k-point, among the states within 0.1 eV of the edge.", "The remaining notes are on the crystal's structure and ground state.", "The gap in r²SCAN is typically 20 to 30% too narrow, by our tests."], "structure": {"cell": {"a": 10.859, "b": 6.512, "c": 5.042}, "sites": [["Na", "4a", 0, 0, 0], ["Cd", "4c", 0.2149, 0.25, 0.4824], ["P", "4c", 0.3975, 0.25, 0.9302], ["O", "4c", 0.0306, 0.25, 0.677], ["O", "4c", 0.3946, 0.25, 0.2339], ["O", "8d", 0.1698, 0.5615, 0.3064]], "relaxed_in": "r²SCAN", "starting_structure": "a measured one from the Crystallography Open Database"}, "values": {"electron_mass_mₑ": 0.45, "electron_masses_by_direction_mₑ": {"along b": 0.42, "along a": 0.43, "along c": 0.52}, "electron_density_of_states_mass_mₑ": 0.45, "effective_density_of_conduction_states_at_300_K_per_cm3": 7.5e+18, "conduction_bottom_at": "Γ", "distance_to_the_next_conduction_band_eV": 1.31, "hole_mass_mₑ": 4.2, "hole_masses_by_direction_mₑ": {"along b": 2.9, "along a": 4.3, "along c": 7.2}, "hole_density_of_states_mass_mₑ": 6.8, "effective_density_of_valence_states_at_300_K_per_cm3": 4.4e+20, "valence_top_at": "Γ", "distance_to_the_next_valence_band_eV": 0.0}, "ground_state": {"method": "r²SCAN", "program": "dft", "energy_above_hull_meV_per_atom": 0, "magnetic_order": "none"}, "notes_on_the_results": {"notes": ["The remaining notes are on the crystal's structure and ground state.", "The crystal's relaxation began in space group Pna2_1 with 28 atoms in the primitive cell, and ended within 0.03 Å of the higher symmetry of space group Pnma."]}, "run_times": {"this_property": ["r²SCAN single point with band energies, 6 runs (28 atoms, 36 k-points): from 16 s (bands at 36 k-points) to 66 s (bands at 320 k-points) on 16 vCPUs (AMD EPYC), summing to 4.1 min.", "BoltzTraP2, band interpolation and Boltzmann transport (28 atoms, 9 bands, 520 irreducible k-points): 18 s on 4 vCPUs (AMD EPYC).", "Together these used 66 vCPU-minutes."]}}